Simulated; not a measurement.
{"formula": "Cs3CaF7", "space_group": "Cm", "property": "band gap", "method": {"name": "HSE06, without phonons or spin–orbit coupling", "program": "dft", "known_error": "We have no test on such magnets, and in our tests on 44 magnetic insulators of 3d metals HSE06 missed the measured gap by 0.7 eV on average."}, "notes": ["Whether the gap is direct is judged in the zone of the magnetic cell, which is twice as large as the crystal's primitive cell and folds its bands.", "The remaining notes are on the crystal's structure and ground state.", "r²SCAN can choose the wrong magnetic order, or give one to a crystal that really has none."], "caution": "The crystal's structure or ground state is in some doubt; see the notes after the results.", "values": {"band_gap_eV": 2.87, "gap_type": "indirect, but nearly direct", "least_direct_gap_eV": 2.9, "sizes_of_the_largest_moments_within_atomic_spheres_μB": {"F": 0.49}}, "structure": {"cell": {"a": 9.47, "b": 10.126, "c": 6.974, "beta": 128.24}, "sites": [["Cs", "2a", 0, 0, 0], ["Cs", "4b", 0.0077, 0.2748, 0.5613], ["Ca", "2a", 0.5717, 0, 0.1361], ["F", "2a", 0.3953, 0, 0.244], ["F", "2a", 0.6525, 0, 0.9007], ["F", "2a", 0.8408, 0, 0.4932], ["F", "4b", 0.1099, 0.2709, 0.2124], ["F", "4b", 0.3911, 0.188, 0.8853]], "relaxed_in": "r²SCAN", "starting_structure": "a calculated one from the Alexandria database"}, "ground_state": {"method": "r²SCAN", "program": "dft", "energy_above_hull_meV_per_atom": 91, "band_gap_eV": 1.14, "magnetic_order": "antiferromagnetic", "kind_of_order_is_decided_in_this_method": false}, "notes_on_the_results": {"notes": ["The remaining notes are on the crystal's structure and ground state.", "The magnetic order is undecided, since the lowest states are too close to rank with confidence.", "The gap depends on the order: in r²SCAN and on the same k-points, another state, with a net moment of 2.0 μB per formula unit, has a gap that is 0.17 eV narrower."]}, "run_times": {"this_property": ["HSE06 single point with band energies (22 atoms, 16 k-points, bands at 6 k-points, spin-polarised): 2.0 min on 16 vCPUs (Intel Xeon)."]}}